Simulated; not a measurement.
{"reaction": "Ru(C6H6)(cod) → Ru(cod) + C6H6", "what": "Loss of C6H6 from (benzene)(1,5-cyclooctadiene)ruthenium as a neutral molecule, in the gas", "ligands": {"C6H6": "benzene", "cod": "1,5-cyclooctadiene"}, "about": "Each species is calculated as one uncharged molecule in vacuum, in its lowest form found, whatever its form in a real solid, liquid or vapour. Molecules are chosen to fill series, and some have never been made.", "series": ["Loss of C6H6 from Ru(C6H6)Z (Z neutral) as a neutral molecule, in the gas"], "method": {"program": "The DFT code, in Gaussian basis sets, with all electrons and scalar relativity (X2C).", "structures": "Shapes, conformers and spins were searched with the learned potential OrbMol-v2. The lowest few of each spin were then relaxed in PBE0-D3(BJ), which also gave the harmonic vibrations. That used x2c-TZVPPall on C and H, and the energies' basis on other atoms.", "energies": "Single points on those structures, each with a search for lower electronic states, in x2c-TZVPPall (quadruple zeta from K on) with added diffuse functions, and with no counterpoise correction. Open shells are unrestricted, and so is a singlet where that lowers it. Each species has the spin that is lowest in ωB97M-V, which is the main method. ωB97M(2) is a double hybrid. Its second-order term can fail badly for a partly filled d shell, above all in the first row.", "CCSD(T)": "On restricted Hartree–Fock orbitals, in x2c-TZVPPall, plus MP2's change on going to x2c-QZVPPall with added diffuse functions. Hf to Hg instead have cc-pwCVTZ-PP and cc-pwCVQZ-PP, with core potentials. The valence is correlated, with any shells just under it, and the rest is frozen. It isn't extrapolated to a complete basis.", "thermal_terms": "An ideal gas at 1 bar, of rigid rotors with PBE0-D3(BJ)'s unscaled harmonic vibrations. The entropy of modes under about 100 cm⁻¹ is damped by Grimme's formula. Only one conformer counts, so entropies and free energies of floppy molecules are rough. All the methods share these terms, and the spin–orbit shift.", "charges_and_bond_orders": "Intrinsic charges and spin populations come from the DFT code's own form of intrinsic atomic orbitals, and bond orders are Wiberg–Mayer indices in similar orbitals.", "spin_orbit_coupling": "Its shift is that of self-consistent two-component PBE0, in a triple-zeta basis with spin–orbit core potentials on heavy atoms. A light degenerate radical has its first-order lowering instead, and a free F, Cl or Br atom has its hydride's shift plus that lowering (an atom's from the DFT code's built-in PBE atom)."}, "check_against_measurements": "This reaction counts as unchecked, as the check had too few cases like it. On 25 measured binding enthalpies of neutral ligands (mostly CO on transition metals, and amines and ethers on group 13), ωB97M-V is off by a mean of 13 kJ/mol (12%), and misses the marks that were set beforehand.", "check_of_the_search": "Of 139 random reactions that were searched again, with 2.5 times the effort and other random starts, 0 of 263 species and 2 of 32 saddles came out over 4 kJ/mol lower. The largest fall in a barrier was 41 kJ/mol (13%). The reaction enthalpies moved by a mean of 0.1 kJ/mol (0.04%). That leaves out 1 whose repeat hadn't ended.", "doubts": ["Some of these results are doubtful; see the notes after them."], "products_less_reactants": {"enthalpy_at_298_K_kJ_per_mol": {"ωB97M-V": 248.2, "PBE0-D3(BJ)": 236.7, "r²SCAN-D4": 241.7, "ωB97M(2)": 298.7, "CCSD(T)": 273.5}, "agreement": "The 5 values agree on its sign. They span 62 kJ/mol, or 25% of ωB97M-V's.", "its_parts_kJ_per_mol": {"ωB97M-V electronic energy": 256.0, "spin–orbit shift": -0.4, "PBE0-D3(BJ) zero-point energy": -8.4, "heating to 298 K": 0.9}, "PBE0-D3(BJ)_entropy_at_298_K_J_per_mol_K": 180, "ωB97M-V_Gibbs_energy_at_1_bar_kJ_per_mol": {"298 K": 195, "500 K": 157, "700 K": 121}, "D3(BJ)_dispersion's_part_of_PBE0's_value_kJ_per_mol": 22.3}, "the_broken_bond_in_PBE0-D3(BJ)": {"ligand": "C6H6", "binds": "by 6 of its 6 possible donor atoms", "distances_Å": {"Ru–C": [2.185, 2.185, 2.248, 2.248, 2.249, 2.249]}, "sum_of_those_bonds'_orders": 1.7, "ligand's_intrinsic_charge_e": -0.16, "ligand's_Bader_charge_e": -0.17, "electronic_energy_to_part_the_unrelaxed_fragments_kJ_per_mol": 285, "their_relaxation_afterwards_kJ_per_mol": {"the rest": -26, "the ligand": -13}}, "ceilings_on_the_rate": {"method": "A rough ceiling, as no path was searched: the equilibrium constant, times the rate at which the two products would rejoin if every collision of hard spheres 5 Å across did so, and at most kT/h. A barrier to rejoining, a change of spin or the need to line up makes the real rate lower, perhaps by powers of ten. It's the forward rate alone, in the high-pressure limit, so a small molecule at a reactor's pressure can be far slower, and a surface far faster. The rates aren't checked against measurements, and an error of 10 kJ/mol changes one 8-fold at 300 °C. The methods share their entropies, whose error can be tenfold too, and isn't in the spread.", "200 °C": {"log10_of_the_rate_per_s": {"ωB97M-V": -8.2, "PBE0-D3(BJ)": -6.9, "r²SCAN-D4": -7.5, "ωB97M(2)": -13.8, "CCSD(T)": -11.0}, "spread_across_methods_in_powers_of_ten": 6.8, "in_ωB97M-V": {"set_by": "the products' parting", "ΔH_kJ_per_mol": 246, "log10_of_the_prefactor_of_exp(−ΔH/RT)_per_s": 18.9}}, "300 °C": {"log10_of_the_rate_per_s": {"ωB97M-V": -3.4, "PBE0-D3(BJ)": -2.4, "r²SCAN-D4": -2.9, "ωB97M(2)": -8.1, "CCSD(T)": -5.8}, "spread_across_methods_in_powers_of_ten": 5.7, "in_ωB97M-V": {"set_by": "the products' parting", "ΔH_kJ_per_mol": 244, "log10_of_the_prefactor_of_exp(−ΔH/RT)_per_s": 18.8}}, "400 °C": {"log10_of_the_rate_per_s": {"ωB97M-V": -0.1, "PBE0-D3(BJ)": 0.8, "r²SCAN-D4": 0.4, "ωB97M(2)": -4.0, "CCSD(T)": -2.1}, "spread_across_methods_in_powers_of_ten": 4.8, "in_ωB97M-V": {"set_by": "the products' parting", "ΔH_kJ_per_mol": 243, "log10_of_the_prefactor_of_exp(−ΔH/RT)_per_s": 18.7}}}, "species": [{"species": "Ru(C6H6)(cod)", "name": "(benzene)(1,5-cyclooctadiene)ruthenium", "formula": "C14H18Ru", "spin": "singlet", "spins_tried": ["singlet", "triplet"], "starts_relaxed": {"by the learned potential": 38, "by DFT, until clearly higher": 3}, "in_PBE0-D3(BJ)": {"bonds_to_the_centre": [{"ligand": "C6H6", "count": 1, "binds": "by 6 of its 6 possible donor atoms", "distances_Å": {"Ru–C": [2.185, 2.185, 2.248, 2.248, 2.249, 2.249]}, "sum_of_those_bonds'_orders": 1.7, "ligand's_intrinsic_charge_e": -0.16}, {"ligand": "cod", "count": 1, "binds": "by 4 of its 4 possible donor atoms", "distances_Å": {"Ru–C": [2.129, 2.129, 2.137, 2.137]}, "sum_of_those_bonds'_orders": 2.18, "ligand's_intrinsic_charge_e": -0.44}], "angles_degrees": {"C6H6–Ru–cod": [180]}, "centre's_charge_e": {"intrinsic": 0.6, "Bader": 0.62}, "dipole_moment_D": 2.04, "highest_filled_level_eV": -5.37, "orbital_gap_eV": 4.85, "zero_point_energy_kJ_per_mol": 749.0, "entropy_at_298_K_J_per_mol_K": 454, "strongest_harmonic_infrared_bands_[cm⁻¹,km/mol]": [[898, 50], [2993, 162], [3055, 124], [3107, 65], [3130, 107]], "atoms_Å": "Ru 0.000 0.000 0.000; C 1.292 -0.095 -1.760; C 0.516 -1.283 -1.773; C -0.877 -1.188 -1.695; C -1.489 0.089 -1.596; C -0.721 1.277 -1.706; C 0.672 1.182 -1.791; H 2.372 -0.163 -1.753; H 1.001 -2.250 -1.801; H -1.484 -2.083 -1.646; H -2.561 0.157 -1.464; H -1.206 2.243 -1.680; H 1.280 2.076 -1.816; C 0.997 1.678 2.348; C -0.451 1.396 2.736; C -1.211 0.725 1.604; C -1.346 -0.683 1.501; C -0.715 -1.669 2.455; C 0.768 -1.386 2.670; C 1.390 -0.720 1.454; C 1.512 0.688 1.331; H 1.056 2.671 1.896; H 1.649 1.707 3.233; H -0.950 2.330 3.003; H -0.500 0.770 3.630; H -2.036 1.311 1.206; H -2.267 -1.045 1.048; H -1.259 -1.694 3.410; H -0.827 -2.665 2.017; H 1.296 -2.319 2.880; H 0.921 -0.757 3.550; H 2.163 -1.308 0.965; H 2.375 1.048 0.772"}}, {"species": "Ru(cod)", "name": "(1,5-cyclooctadiene)ruthenium", "formula": "C8H12Ru", "spin": "singlet", "spins_tried": ["singlet", "triplet", "quintet"], "starts_relaxed": {"by the learned potential": 54, "by DFT, until clearly higher": 4}, "in_PBE0-D3(BJ)": {"bonds_to_the_centre": [{"ligand": "cod", "count": 1, "binds": "by 4 of its 4 possible donor atoms", "distances_Å": {"Ru–C": [2.021, 2.021, 2.037, 2.037]}, "sum_of_those_bonds'_orders": 3.03, "ligand's_intrinsic_charge_e": -0.33}], "centre's_charge_e": {"intrinsic": 0.33, "Bader": 0.41}, "dipole_moment_D": 1.58, "highest_filled_level_eV": -4.78, "orbital_gap_eV": 3.7, "zero_point_energy_kJ_per_mol": 475.5, "entropy_at_298_K_J_per_mol_K": 366, "strongest_harmonic_infrared_bands_[cm⁻¹,km/mol]": [[3009, 102], [3055, 97], [3060, 39], [3072, 71], [3098, 98]], "atoms_Å": "Ru 0.000 0.000 0.000; C -1.785 2.210 0.956; C -2.009 1.030 1.912; C -0.890 0.019 1.814; C 0.506 0.335 1.944; C 0.997 1.746 2.223; C 1.307 2.490 0.918; C 0.499 1.944 -0.236; C -0.931 1.797 -0.231; H -1.304 3.041 1.479; H -2.747 2.592 0.608; H -2.936 0.519 1.642; H -2.143 1.384 2.942; H -1.181 -0.995 2.109; H 1.146 -0.461 2.335; H 0.243 2.285 2.803; H 1.890 1.712 2.851; H 2.363 2.357 0.670; H 1.155 3.571 1.041; H 0.960 2.104 -1.217; H -1.426 1.870 -1.203"}}, {"species": "C6H6", "name": "benzene", "formula": "C6H6", "smiles": "c1ccccc1", "spin": "singlet"}], "notes_on_the_results": {"doubts": ["ωB97M-V's reaction energy is 25 kJ/mol below CCSD(T)'s 281 (both electronic), so the main value is unsure.", "The reaction energy by ωB97M(2) lies 51 kJ/mol outside the range of ωB97M-V, PBE0-D3(BJ) and r²SCAN-D4. Either side may be wrong, as where one determinant describes a species badly."]}, "run_times": ["search over shapes, conformers and spins, with the learned potential OrbMol-v2, 3 runs (12 to 33 atoms): 19 to 364 s each on 4 vCPUs (AMD EPYC).", "PBE0-D3(BJ) relaxations and vibrations, in the DFT code (33 atoms): 774 s on 16 vCPUs (AMD EPYC).", "single points in four functionals, with PBE0's charges and bond orders, in the DFT code (33 atoms): 472 s on 16 vCPUs (AMD EPYC).", "PBE0-D3(BJ) relaxations and vibrations, in the DFT code (21 atoms): 560 s on 8 vCPUs (AMD EPYC).", "single points in four functionals, with PBE0's charges and bond orders, in the DFT code (21 atoms): 1,510 s on 8 vCPUs (Intel Xeon).", "PBE0-D3(BJ) relaxations and vibrations, in the DFT code (12 atoms): 37 s on 4 vCPUs (AMD EPYC).", "single points in four functionals, with PBE0's charges and bond orders, in the DFT code (12 atoms): 59 s on 4 vCPUs (AMD EPYC).", "PBE0 single points without and with spin–orbit coupling, in the DFT code (33 atoms): 43 s on 16 vCPUs (AMD EPYC).", "CCSD(T) in a triple-zeta basis, and MP2 in a quadruple-zeta one, in the DFT code (33 atoms): 138 s on one H200.", "PBE0 single points without and with spin–orbit coupling, in the DFT code (21 atoms): 43 s on 8 vCPUs (AMD EPYC).", "CCSD(T) in a triple-zeta basis, and MP2 in a quadruple-zeta one, in the DFT code (21 atoms): 428 s on 32 vCPUs (AMD EPYC).", "PBE0 single points without and with spin–orbit coupling, in the DFT code (12 atoms): 6 s on 4 vCPUs (AMD EPYC).", "CCSD(T) in a triple-zeta basis, and MP2 in a quadruple-zeta one, in the DFT code (12 atoms): 21 s on 16 vCPUs (AMD EPYC).", "PBE0-D3(BJ) single points of the two unrelaxed fragments, in the DFT code (21 atoms): 52 s on 8 vCPUs (AMD EPYC)."]}